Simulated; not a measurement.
{"formula": "Sr", "space_group": "Fm-3m", "property": "sound speeds, the Debye temperature, and rough estimates of the thermal conductivity", "method": {"name": "Christoffel's equation for sound, starting from the crystal as relaxed in PBEsol", "program": "dft", "run_in": "PBEsol", "by_quantity": ["Debye temperature, longitudinal speed of sound, transverse speed of sound: PBEsol, from the elastic constants"], "in_general": "The elastic constants, from strained cells in the ground state's own method, give the speeds and the Debye temperature. Cahill's model gives the conductivity of a glass, and Slack's formula a rough one for the crystal, with no scattering calculated and the anharmonicity guessed from Poisson's ratio. In our test on 51 measured crystals, with r²SCAN's elastic constants, Slack's was typically off by a factor of 2.6, either way. The ground state's own program gives the stresses. Our own scripts fit the elastic constants to them, and apply the published formulas."}, "structure": {"cell": {"a": 5.92}, "sites": [["Sr", "4a", 0, 0, 0]], "relaxed_in": "PBEsol", "starting_structure": "a measured one from the Crystallography Open Database"}, "values": {"longitudinal_sound_speed_of_a_polycrystal_in_km/s": 2.82, "shear_sound_speed_of_a_polycrystal_in_km/s": 1.61, "Debye_mean_of_the_sound_speeds_in_km/s": 1.65, "highest_sound_speed_in_any_direction_in_km/s": 3.43, "lowest_sound_speed_in_any_direction_in_km/s": 0.88, "acoustic_impedance_of_a_polycrystal_in_MRayl": 7.9, "Debye_temperature_from_the_elastic_constants_in_K": 132, "least_lattice_thermal_conductivity_at_300_K_by_Cahill's_model_in_W/(m_K)": 0.24, "lattice_thermal_conductivity_at_300_K_by_Slack's_formula_in_W/(m_K)": null}, "notes_on_the_results": {"notes": ["Sound, from the elastic constants by the DFT code's PBEsol: in a polycrystal 2.82 km/s lengthwise and 1.61 in shear, from a bulk modulus of 12.6 GPa, a shear modulus of 7.3 GPa and a density of 2.81 g/cm³. Its acoustic impedance is 7.9 MRayl.", "The three waves' speeds in km/s are 2.35, 2.34 and 2.34 along a. Over all directions they range from 0.88 to 3.43.", "Debye temperature: 132 K, from a mean speed of 1.65 km/s, which is over the single crystal's directions and weights the slowest waves most.", "Cahill's model gives 0.24 W/(m K) at 300 K for the conductivity that its lattice would have as a glass, which is roughly the least that it could have.", "In PBEsol it is a metal, whose electrons carry and scatter heat, so Slack's estimate is left out."]}, "run_times": {"this_calculation": ["PBEsol relaxation in a fixed cell for the elastic constants, 2 runs (1 atom, 20×20×20 k-mesh, 1 step): 6 to 15 s each on 4 vCPUs."]}}